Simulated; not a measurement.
{"film": "amorphous InGaZnO₄ (cooled at 3 K/ps)", "defect": "one H in an oxygen vacancy", "method": "Plane-wave PAW DFT in VASP 6.6.1, with the potentials In_d, Ga_d_GW, Zn, O and H, at 450 eV, in a periodic amorphous cell of about 72 metal atoms, made self-consistent at the one k-point (¼, ¼, ¼). Each run begins with a rough one in PBEsol, which in a charged cell gives a BRMIX warning, as it starts from neutral atoms. Every run is a single point at a structure that r²SCAN relaxed in our DFT code, in a cell that a learned potential had quenched. A defect's structure is a minimum from a search about one site. It needn't be the lowest there, nor its charge the stable one. The cell has one defect for about 100 O, and a uniform background cancels any charge. Its O are matched to the perfect film's by the least movement, which also names any vacant site, and a distance from the defect is from the nearest of that site and its H. r²SCAN and LAK are meta-GGAs, and HSE06 is a screened hybrid. A shift is a core electron's binding energy, as XPS sees it, less its element's mean in the perfect cell. An initial-state shift has no hole, and is that of the depth of r²SCAN's 1s level, for the metals too. A shift with the hole comes from the cost in total energy of taking an electron from one atom's O 1s, In 3d, Ga 2p or Zn 2p shell and out of the cell, while the valence electrons relax, without spin, and the atoms and the other core electrons are held. That cost less the 1s level's depth is set against its mean over eight O, or two atoms of that metal, drawn at random from the perfect cell, and the difference is added to the initial-state shift. A defect's cell is aligned with the perfect one on the levels of the half of the atoms that lie furthest from the defect. The atoms described are any hydroxyl's O, the nearest metal to any H on metal and, where electrons are trapped, the nearby metal or pair of metals whose spheres gain most s electrons in r²SCAN. Beside an H, those must also match the metals that hold the electrons in our DFT code. If that leaves no O or no metal, the most changed one is added, which is that within 4 Å whose 1s level the defect moves most, up or down. In, Ga and Zn count as bonded to O within 2.65, 2.35 and 2.5 Å, and to H within 2.45, 2.2 and 2.25, and H to O within 1.3.", "film's_making": "The film is modelled by 8 cubic, periodic and stoichiometric cells of 168 atoms, with no surface and no hydrogen of their own. A learned potential cooled each from a melt, at 3 K/ps from 1,900 to 700 K, at no pressure. r²SCAN relaxed the cells to zero pressure, though a cube keeps a shear stress of about 1 GPa, and aged them: it put a vacancy (neutral, and +2) or a proton at each O, or a hydride beside each metal atom, relaxed, undid that and relaxed again, and kept any form that was over 0.04 eV lower with no O–O or metal–metal bond. A wider search can still find lower ones. A sputtered or ALD film isn't made so, and its structure may differ.", "known_errors": "An initial-state shift can have the wrong sign beside a defect: in our first 450 or so defects, r²SCAN's hole added 0.4 to 1.0 eV at a hydroxyl, and took 0.3 to 1.0 eV from a metal with trapped electrons, 0.2 ± 0.1 from a hydride's metal and 0.1 ± 0.2 from an O beside a vacancy. Beside a charged defect that was alone, with no free carriers, the shifts would be roughly 0.2 eV higher for each positive charge and lower for each negative one, which can be 100% of them, and that isn't added. The few drawn atoms leave the zero of the shifts with a hole unsure by about 0.04 eV, or 8% of a shift of 0.5 eV. In five defects' cells, a cutoff of 600 eV or four k-points moved r²SCAN's shifts by at most 0.01 eV, or 2% of their mean size. Between gases, such shifts were within about 5% of those of PySCF with all electrons, though each metal had only two or three gases. No larger cell was tried, and no second code has repeated a film.", "lab_check": "Against hydroxyls' measured O 1s shifts in eight crystalline hydroxides and oxyhydroxides, r²SCAN's were 14% (0.16 eV) off on average, mostly too small, which passes our bar of 25%. LAK's and HSE06's were 12% off. In amorphous InGaZnO₄, ZnGa₂O₄ and ZnAl₂O₄, seven separations of O 1s from a metal's line, less the same in that metal's own oxide, were 92% (0.23 eV) off in r²SCAN, which misses that bar, though the sources themselves scatter by 0.1 to 0.3 eV. The shifts of metal–metal bonds in GaSe and InSe had the right sign and were 33% too small, but are too few for a test. No shift at a vacancy or a hydride was checked.", "series": "XPS shifts: single H atoms in oxygen vacancies in amorphous InGaZnO₄ (cooled at 3 K/ps)", "cell": {"name": "cell 7, site 75", "atoms_with_no_defect": "In24 Ga24 Zn24 O96", "side_Å": 12.9, "film's_density_g/cm³": 5.88}, "charge": "−1", "hydrogen_is": "H on metal", "metals_about_the_vacant_site_in_the_perfect_film": "In3", "atoms_within_4_Å_of_the_defect_or_described_below,_by_their_numbers_in_this_cell,_xyz_in_Å": "the vacant site: -0.35 0.62 -2.77; H 167: 0.00 0.00 0.00; In 15: 0.48 1.29 -1.14; In 8: -1.87 1.73 -2.69; Ga 42: -1.79 -0.08 0.78; In 13: -0.28 -1.17 -3.57; O 112: -1.09 -1.80 0.86; Ga 38: 0.38 -2.44 -0.04; O 109: -1.07 1.11 2.06; O 139: 1.32 2.15 0.70; Ga 29: 0.75 1.40 2.28; O 101: -2.69 0.39 -0.83; O 84: 2.35 1.10 -1.96; Zn 64: 2.25 1.00 -3.98; O 145: 1.70 -0.83 -4.27; O 99: -3.08 0.36 -3.81; O 147: -1.01 3.02 -1.13; O 150: 0.74 -2.22 -1.85; O 124: 1.44 2.78 -4.03; O 161: -1.72 3.03 -4.30; O 149: -2.12 -2.03 -2.85; O 73: 1.94 -2.51 0.84; O 164: 1.76 -0.16 2.90; Ga 28: -3.36 -0.98 -2.01; O 144: -1.16 -1.39 -5.60; Ga 31: -0.02 3.63 -4.72; O 165: -3.19 -0.52 1.98; Ga 33: -2.91 -0.85 -5.20; Zn 65: 2.47 -2.16 -2.94", "about_this_form": ["A wider search in r²SCAN has since found a lower form at this site and charge.", "Its H is bonded as at charge +1, and metals nearby trap the two further electrons. Except in Ga-rich films with no In, such forms nearly always lie over their site's form at +1 in HSE06, even with the Fermi level at the conduction edge.", "The film doesn't go back once this defect is undone, so its changes include a lasting rearrangement."], "atoms": [{"line": "O 1s of atom 112", "is": "the most changed O within 4 Å", "neighbours_(and_how_many_O_each_metal_has)": "Ga at 1.84 Å (4 O), Ga at 1.85 Å (4 O), Zn at 2.06 Å (5 O); H at 2.27 Å", "from_the_defect_Å": 2.27, "in_the_perfect_film": "Ga at 1.86 Å (4 O), Ga at 1.87 Å (4 O), In at 2.20 Å (5 O)", "moved_from_there_Å": 1.72, "initial-state_shift_in_r²SCAN_eV": -0.08, "of_which_the_change_from_the_perfect_film_eV": -0.7, "shift_with_the_hole_eV": {"r²SCAN": -0.09, "LAK": -0.1, "HSE06": -0.09}}, {"line": "In 3d of atom 15", "is": "a metal with a share of the trapped electrons", "neighbours": "O at 2.05, 2.20 and 2.29 Å; H at 1.79 Å; nearest metal In at 2.85 Å", "from_the_defect_Å": 1.79, "in_the_perfect_film": "O at 2.04, 2.06, 2.13, 2.20 and 2.31 Å; nearest metal In at 3.14 Å", "moved_from_there_Å": 0.14, "s_electrons_gained_in_r²SCAN": 0.1, "initial-state_shift_in_r²SCAN_eV": 0.47, "of_which_the_change_from_the_perfect_film_eV": 0.2, "shift_with_the_hole_eV": {"r²SCAN": -0.26, "LAK": -0.28, "HSE06": -0.25}}, {"line": "In 3d of atom 8", "is": "a metal with a share of the trapped electrons", "neighbours": "O at 2.07, 2.14, 2.20, 2.28 and 2.43 Å; nearest metal In at 2.85 Å", "from_the_defect_Å": 1.89, "in_the_perfect_film": "O at 2.08, 2.09, 2.15, 2.17, 2.18 and 2.41 Å; nearest metal Zn at 2.99 Å", "moved_from_there_Å": 0.22, "s_electrons_gained_in_r²SCAN": 0.07, "initial-state_shift_in_r²SCAN_eV": 0.03, "of_which_the_change_from_the_perfect_film_eV": 0.42, "shift_with_the_hole_eV": {"r²SCAN": -0.53, "LAK": -0.52, "HSE06": -0.55}}], "other_atoms_within_4_Å": {"columns": "the atom (and its neighbours), its distance from the defect in Å, its initial-state shift in r²SCAN, and the change in that from the perfect film, in eV", "rows": ["Ga 42 (4 O and 1 H, was 4 O) 1.95 0.28 -0.29", "In 13 (5 O, was 6 O) 1.96 0.00 0.62", "Ga 38 (4 O) 2.47 0.04 -0.22", "O 109 (InGa2) 2.58 0.26 -0.10", "O 139 (InGa2) 2.62 0.23 -0.36", "Ga 29 (4 O) 2.78 0.49 -0.15", "O 101 (In2Ga2) 2.84 0.39 -0.10", "O 84 (InGaZn) 2.86 -0.30 0.10", "Zn 64 (4 O) 2.89 -0.44 0.19", "O 145 (InZn3) 2.92 -0.03 0.29", "O 99 (InGa2Zn) 2.93 0.14 0.06", "O 147 (In3Zn) 2.98 0.29 -0.26", "O 150 (InGa2Zn) 2.99 0.09 -0.01", "O 124 (GaZn2) 3.08 -0.20 0.10", "O 161 (InGaZn) 3.17 -0.36 -0.07", "O 149 (InGaZn) 3.19 -0.27 0.09", "O 73 (In2Ga) 3.28 -0.15 -0.05", "O 164 (In3Ga) 3.40 0.88 0.03", "Ga 28 (5 O) 3.49 0.15 -0.08", "O 144 (In2GaZn) 3.57 0.16 -0.01", "Ga 31 (4 O) 3.60 -0.55 -0.11", "O 165 (Ga2Zn) 3.79 0.06 -0.25", "Ga 33 (4 O) 3.83 -0.17 0.02", "Zn 65 (4 O) 3.96 -0.15 0.13"]}, "initial-state_shifts_in_r²SCAN_of_the_cell's_95_O": {"mean_change_from_the_perfect_film_of_the_16_within_4_Å_eV": -0.08, "greatest_eV": {"here": 0.88, "at_the_same_sites_in_the_perfect_film": 0.86}, "number_over_+0.8_eV": {"here": 1, "at_the_same_sites_in_the_perfect_film": 2}}, "rough_addition_to_the_shifts_beside_the_defect_if_it_were_alone,_with_no_background_or_free_carriers,_as_a_point_charge_in_the_film's_calculated_static_permittivity_eV": -0.2, "mean_seconds_for_one_hole_on_16_vCPUs,_with_the_last_two_starting_from_r²SCAN's_orbitals": {"the start in PBEsol": 333, "r²SCAN": 643, "LAK": 781, "HSE06": 3532}, "run_times": ["r²SCAN ground state, with core levels and field gradients, in VASP, 2 runs (168 atoms): 906 to 1,044 s each on 16 vCPUs (AMD EPYC, Intel Xeon).", "single points with a core hole in r²SCAN, then LAK, then HSE06, in VASP, 3 runs (168 atoms): 3,990 to 6,724 s each on 16 vCPUs (AMD EPYC, Intel Xeon).", "LAK ground state, with core levels and field gradients, in VASP (168 atoms): 649 s on 16 vCPUs (Intel Xeon).", "HSE06 ground state, with core levels and field gradients, in VASP (168 atoms): 4,043 s on 16 vCPUs (AMD EPYC)."]}